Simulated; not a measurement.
{"formula": "Sm3OsO7", "space_group": "Cmcm", "property": "electric field gradients and quadrupole couplings", "method": {"name": "r²SCAN", "program": "our DFT code", "known_error": "These runs use our DFT code's usual PAW data, as the ground state did."}, "notes": ["The gradients are for atoms at rest. Vzz is the tensor's principal value of largest size. A coupling is the size of eQVzz/h, for the isotope's tabulated quadrupole moment Q (Stone, IAEA, INDC(NDS)-0833, 2021). A site's number counts its element's sites in the structure's order.", "Spin–orbit coupling is left out, which can move the gradients at and beside Os. In our tests it moved some heavy elements' by next to nothing, and Bi's in Bi₂Se₃ by over half.", "We haven't compared a gradient at Os with measurement, so the known error doesn't cover it.", "The gradients are those of the magnetic state, whose order, uneven filling of the orbitals or slight distortion can give a site a gradient or an asymmetry that the structure's symmetry forbids. Where it makes a site's atoms differ, the largest is given. An NQR line leaves out the hyperfine field of that order, which would split it.", "The gradient at Os depends on how its open d shell is filled, which spin–orbit coupling, left out here, can change. In our tests on four salts of Fe with nearly degenerate d orbitals, the splittings were mostly 1.6 to 3 times too large.", "Any hyperfine field from the 4f moments of Sm is left out.", "The remaining notes are on the crystal's structure and ground state.", "Sm is calculated as trivalent, with its 4f electrons held in the core, so their moment and levels are left out. Its PAW file is pslibrary's, regenerated with an added f projector that was set by agreement with VASP.", "Sm's empty 4f level may really lie below the conduction band, and narrow the gap.", "With spin–orbit coupling a gap in r²SCAN is usually too narrow, so it needn't be nearer the real one than the gap without.", "The ground state's values with spin–orbit coupling are our DFT code's without it, plus the changes that VASP finds in r²SCAN, since our DFT code can't add it with our PAW files that hold 4f electrons in the core.", "The magnetic orders were compared without spin–orbit coupling, which is strong on Os, and can change which is lowest.", "r²SCAN can choose the wrong magnetic order, or give one to a crystal that really has none."], "caution": "Some of these results are doubtful; see the notes after them.", "values": {"sites": {"Sm1": {"Vzz_1e21_V_per_m2": null}, "Sm2": {"Vzz_1e21_V_per_m2": null}, "Os": {"Vzz_1e21_V_per_m2": 14.2, "asymmetry": 0.49, "Vzz_axis": "towards a neighbouring O", "isotope": "189Os", "quadrupole_coupling_size_MHz": 296, "highest_NQR_line_MHz": 154}, "O1": {"Vzz_1e21_V_per_m2": 8.21, "asymmetry": 0.27, "isotope": "17O", "quadrupole_coupling_size_MHz": 5.08, "highest_NQR_line_MHz": 1.5}, "O2": {"Vzz_1e21_V_per_m2": -1.36, "asymmetry": 0.83, "isotope": "17O", "quadrupole_coupling_size_MHz": 0.843, "highest_NQR_line_MHz": 0.229}, "O3": {"Vzz_1e21_V_per_m2": 5.54, "asymmetry": 0.29, "isotope": "17O", "quadrupole_coupling_size_MHz": 3.43, "highest_NQR_line_MHz": 1.01}}}, "structure": {"cell": {"a": 10.755, "b": 7.398, "c": 7.473}, "sites": [["Sm", "4a", 0, 0, 0], ["Sm", "8g", 0.2252, 0.3, 0.25], ["Os", "4b", 0, 0.5, 0], ["O", "4c", 0, 0.424, 0.25], ["O", "8g", 0.1321, 0.0251, 0.25], ["O", "16h", 0.126, 0.3114, 0.5367]], "relaxed_in": "r²SCAN", "starting_structure": "a measured one from the Crystallography Open Database"}, "ground_state": {"method": "r²SCAN", "program": "our DFT code", "energy_above_hull_meV_per_atom": 5, "magnetic_order_without_4f_moments": "antiferromagnetic"}, "notes_on_the_results": {"notes": ["In 10²¹ V/m², Vzz comes out as +26.0 (asymmetry 0.91) at Sm1 and +22.0 (asymmetry 0.98) at Sm2. That isn't given as a value, since the 4f electrons are frozen as a round shell, which leaves out their own gradient.", "By Löwdin's projections in our DFT code, Os's d orbitals hold 5.71 electrons, and dxy + dx²−y² − (dxz + dyz)/2 − dz² is +0.05, with z along the axis of Vzz. These counts move charge from anions to cations, so they compare only between sites with like neighbours, and to about 0.03 electron. A positive imbalance makes Vzz more positive, but uneven p orbitals, which aren't counted, often outweigh it.", "Where the asymmetry is near 1, Vzz's sign and axis say little.", "The remaining notes are on the crystal's structure and ground state.", "The crystal lies 5 meV per atom above another structure of this formula, in space group Pna2_1.", "The ground state's band edges weren't searched for again with spin–orbit coupling, so its gap with that may be too wide.", "Without a U, the gap in r²SCAN of a compound with moments on an open d shell can be several times too narrow."]}, "run_times": {"this_property": ["Our DFT code, r²SCAN single point with electric field gradients (44 atoms, 75 k-points, spin-polarised): 2.1 min on 16 vCPUs (Intel Xeon).", "Our DFT code, r²SCAN single point (44 atoms, 75 k-points, spin-polarised): 57 s on 16 vCPUs (AMD EPYC).", "Together these used 48 vCPU-minutes."]}}